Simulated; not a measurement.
{"material": "amorphous Sm₂O₃ on 4H-SiC", "family": "amorphous insulators on GaN and silicon carbide", "design": {"channel": "4H-SiC", "host": "Sm", "guest": null, "share": 0.4, "nitrogen": 0}, "what": "one periodic stack of partly crystallised Sm₂O₃ and 4H-SiC(0001), with two interfaces", "formula": "Sm36C120H24O66Si120", "method": "Quenched from the melt with the learned potential PET-MAD, and partly relaxed in r²SCAN (our DFT code) with the channel's inner planes held. The barriers use this stack's line-up, HSE06 edges for the channel, and dielectric-dependent PBE0 edges for the vibrating glass. The channel is two mirrored halves, whose backs are capped with hydrogen and face each other across a gap.", "check_against_measurements": {"summary": "Barriers for holes were compared with 18 photoemission values from three groups, mostly of simple oxides on GaN. A change of insulator within one group's values was 0.63 eV off, against 1.03 eV for predicting no change, but among the metal oxides alone it was hardly better than predicting no change. Barriers for electrons failed the same check (1.6 eV off, no better than no change), and oxynitrides, the interface's own dipole and the other properties are unchecked.", "properties": {"barrier for holes": {"bar": "missed, with an error in a change of 0.63 eV, where 0.5 was allowed and predicting no change gives 1.03", "least_change_taken_as_resolved": "0.65 eV"}}, "failed": {"barrier for electrons": "an error in a change of 1.63 eV, against a bar of 0.50 and 1.60 for predicting no change"}}, "known_limit": "Against 12 measured cases on GaN and SiC, ten of this method's conduction edges were within about 0.8 eV, as often high as low. MgO's was about 3 eV too low, and that of an oxide of Al and Ti 1.5 eV too high. So a change in the barrier for electrons between insulators was no better than predicting none. Where our DFT code holds a lanthanide's 4f shell in the core, it uses pslibrary's PAW files with an added f projector. That projector was set by agreement with VASP, so a repeat in VASP isn't wholly independent.", "caveats": ["The learned potential treated Sm as Y. DFT has Sm with its 4f shell in the core, so the edges leave out any 4f levels.", "By our own rule, a cell is partly crystallised if its cations' strongest Bragg peak is over half a perfect crystal's. Glassy ones have 0.15 to 0.4 of it, and some lie between.", "The hybrid's gaps of these glasses can miss those of real films by about 2 eV either way. Silica's is 9.9 eV against a measured 8.9 (Afanas'ev and Stesmans, 2000), and MgO's barriers on GaN are 2.3 eV for holes and 0.1 for electrons, against a measured 1.2 and 2.8 (Supardan and colleagues, 2019)."], "caution": "Some of these results are doubtful; see the notes after them.", "quench_ps": 13.8, "partly_crystallised": true, "strongest_bragg_peak_of_the_cations": 0.519, "barriers_ev": {"electrons": -0.311, "holes": 2.187}, "r2scan_gap_at_one_k_point_ev": 1.012, "largest_force_left_ev_angstrom": 0.075, "structure_from_learned_potential": {"lattice_angstrom": [[9.228, 5.328, 0.0], [-9.228, 5.328, 0.0], [0.0, 0.0, 45.225]], "sites_fractional": [["Si", 0.0093, 0.5046, 0.6052], ["Si", 0.1667, 0.8393, 0.6072], ["Si", 0.996, 0.0024, 0.6075], ["Si", 0.1663, 0.3345, 0.6061], ["Si", 0.3334, 0.6728, 0.6069], ["Si", 0.3332, 0.1695, 0.5974], ["Si", 0.4983, 0.5041, 0.6076], ["Si", 0.6658, 0.8406, 0.6085], ["Si", 0.5013, 0.0105, 0.6071], ["Si", 0.6739, 0.339, 0.6061], ["Si", 0.8365, 0.6711, 0.608], ["Si", 0.8333, 0.1723, 0.6041], ["C", 0.1703, 0.6749, 0.5918], ["C", 0.3337, 0.0029, 0.5914], ["C", 0.1647, 0.1671, 0.592], ["C", 0.333, 0.5037, 0.5927], ["C", 0.5007, 0.8407, 0.5935], ["C", 0.5026, 0.3379, 0.5928], ["C", 0.6675, 0.6712, 0.5941], ["C", 0.8322, 0.0022, 0.5922], ["C", 0.6655, 0.1713, 0.5912], ["C", 0.8385, 0.5058, 0.5927], ["C", 0.9995, 0.8376, 0.5929], ["C", 0.0029, 0.3361, 0.5909], ["Si", 0.1672, 0.6681, 0.5505], ["Si", 0.3333, 0.9993, 0.5494], ["Si", 0.1651, 0.1662, 0.5495], ["Si", 0.3333, 0.5014, 0.5508], ["Si", 0.5006, 0.8347, 0.5511], ["Si", 0.5013, 0.3349, 0.5498], ["Si", 0.667, 0.6682, 0.5514], ["Si", 0.8325, 0.9992, 0.5506], ["Si", 0.6664, 0.1672, 0.55], ["Si", 0.8346, 0.5013, 0.5507], ["Si", 0.999, 0.8333, 0.551], ["Si", 0.0007, 0.3342, 0.5499], ["C", 0.1667, 0.5, 0.5365], ["C", 0.3333, 0.8333, 0.5365], ["C", 0.1667, 1.0, 0.5365], ["C", 0.3333, 0.3333, 0.5365], ["C", 0.5, 0.6667, 0.5365], ["C", 0.5, 0.1667, 0.5365], ["C", 0.6667, 0.5, 0.5365], ["C", 0.8333, 0.8333, 0.5365], ["C", 0.6667, 1.0, 0.5365], ["C", 0.8333, 0.3333, 0.5365], ["C", 0.0, 0.6667, 0.5365], ["C", 0.0, 0.1667, 0.5365], ["Si", 0.1667, 0.5, 0.4946], ["Si", 0.3333, 0.8333, 0.4946], ["Si", 0.1667, 1.0, 0.4946], ["Si", 0.3333, 0.3333, 0.4946], ["Si", 0.5, 0.6667, 0.4946], ["Si", 0.5, 0.1667, 0.4946], ["Si", 0.6667, 0.5, 0.4946], ["Si", 0.8333, 0.8333, 0.4946], ["Si", 0.6667, 1.0, 0.4946], ["Si", 0.8333, 0.3333, 0.4946], ["Si", 0.0, 0.6667, 0.4946], ["Si", 0.0, 0.1667, 0.4946], ["C", 0.1667, 0.6667, 0.4807], ["C", 0.3333, 0.0, 0.4807], ["C", 0.1667, 0.1667, 0.4807], ["C", 0.3333, 0.5, 0.4807], ["C", 0.5, 0.8333, 0.4807], ["C", 0.5, 0.3333, 0.4807], ["C", 0.6667, 0.6667, 0.4807], ["C", 0.8333, 0.0, 0.4807], ["C", 0.6667, 0.1667, 0.4807], ["C", 0.8333, 0.5, 0.4807], ["C", 0.0, 0.8333, 0.4807], ["C", 0.0, 0.3333, 0.4807], ["Si", 0.1667, 0.6667, 0.4389], ["Si", 0.3333, 0.0, 0.4389], ["Si", 0.1667, 0.1667, 0.4389], ["Si", 0.3333, 0.5, 0.4389], ["Si", 0.5, 0.8333, 0.4389], ["Si", 0.5, 0.3333, 0.4389], ["Si", 0.6667, 0.6667, 0.4389], ["Si", 0.8333, 0.0, 0.4389], ["Si", 0.6667, 0.1667, 0.4389], ["Si", 0.8333, 0.5, 0.4389], ["Si", 0.0, 0.8333, 0.4389], ["Si", 0.0, 0.3333, 0.4389], ["C", 1.0, 0.5, 0.4251], ["C", 0.1667, 0.8333, 0.4251], ["C", 0.0, 0.0, 0.4251], ["C", 0.1667, 0.3333, 0.4251], ["C", 0.3333, 0.6667, 0.4251], ["C", 0.3333, 0.1667, 0.4251], ["C", 0.5, 0.5, 0.4251], ["C", 0.6667, 0.8333, 0.4251], ["C", 0.5, 1.0, 0.4251], ["C", 0.6667, 0.3333, 0.4251], ["C", 0.8333, 0.6667, 0.4251], ["C", 0.8333, 0.1667, 0.4251], ["Si", 1.0, 0.5, 0.3833], ["Si", 0.1667, 0.8333, 0.3833], ["Si", 0.0, 0.0, 0.3833], ["Si", 0.1667, 0.3333, 0.3833], ["Si", 0.3333, 0.6667, 0.3833], ["Si", 0.3333, 0.1667, 0.3833], ["Si", 0.5, 0.5, 0.3833], ["Si", 0.6667, 0.8333, 0.3833], ["Si", 0.5, 1.0, 0.3833], ["Si", 0.6667, 0.3333, 0.3833], ["Si", 0.8333, 0.6667, 0.3833], ["Si", 0.8333, 0.1667, 0.3833], ["C", 0.1667, 0.6667, 0.3693], ["C", 0.3333, 0.0, 0.3693], ["C", 0.1667, 0.1667, 0.3693], ["C", 0.3333, 0.5, 0.3693], ["C", 0.5, 0.8333, 0.3693], ["C", 0.5, 0.3333, 0.3693], ["C", 0.6667, 0.6667, 0.3693], ["C", 0.8333, 0.0, 0.3693], ["C", 0.6667, 0.1667, 0.3693], ["C", 0.8333, 0.5, 0.3693], ["C", 0.0, 0.8333, 0.3693], ["C", 0.0, 0.3333, 0.3693], ["H", 0.1667, 0.6667, 0.3456], ["H", 0.3333, 0.0, 0.3456], ["H", 0.1667, 0.1667, 0.3456], ["H", 0.3333, 0.5, 0.3456], ["H", 0.5, 0.8333, 0.3456], ["H", 0.5, 0.3333, 0.3456], ["H", 0.6667, 0.6667, 0.3456], ["H", 0.8333, 0.0, 0.3456], ["H", 0.6667, 0.1667, 0.3456], ["H", 0.8333, 0.5, 0.3456], ["H", 0.0, 0.8333, 0.3456], ["H", 0.0, 0.3333, 0.3456], ["Si", 0.0057, 0.5025, 0.0], ["Si", 0.1649, 0.8323, 0.0007], ["Si", 0.0011, 0.0018, 0.9987], ["Si", 0.1694, 0.3363, 0.9981], ["Si", 0.3367, 0.674, 0.0003], ["Si", 0.3335, 0.1606, 0.9989], ["Si", 0.4993, 0.4959, 0.9997], ["Si", 0.666, 0.8322, 0.9997], ["Si", 0.5023, 0.0002, 0.0017], ["Si", 0.6727, 0.335, 0.9995], ["Si", 0.8324, 0.6646, 0.9991], ["Si", 0.8339, 0.1664, 0.9993], ["C", 0.1682, 0.6683, 0.0146], ["C", 0.3333, 0.9977, 0.0144], ["C", 0.1689, 0.1683, 0.0122], ["C", 0.3343, 0.5018, 0.0128], ["C", 0.5036, 0.835, 0.0149], ["C", 0.501, 0.3298, 0.0131], ["C", 0.6662, 0.6649, 0.0132], ["C", 0.8341, 0.0, 0.013], ["C", 0.67, 0.1682, 0.0139], ["C", 0.8371, 0.5018, 0.0136], ["C", 0.9979, 0.8337, 0.0133], ["C", 0.0016, 0.3325, 0.013], ["Si", 0.1668, 0.667, 0.0559], ["Si", 0.3331, 0.9997, 0.0559], ["Si", 0.1671, 0.1672, 0.0549], ["Si", 0.3332, 0.5, 0.0552], ["Si", 0.5006, 0.8334, 0.0561], ["Si", 0.5001, 0.3325, 0.0552], ["Si", 0.6666, 0.6664, 0.0553], ["Si", 0.8335, 0.0001, 0.0553], ["Si", 0.6676, 0.1673, 0.0557], ["Si", 0.834, 0.5005, 0.0555], ["Si", 0.9992, 0.8334, 0.0554], ["Si", 0.0003, 0.333, 0.0553], ["C", 0.1667, 0.5, 0.0695], ["C", 0.3333, 0.8333, 0.0695], ["C", 0.1667, 1.0, 0.0695], ["C", 0.3333, 0.3333, 0.0695], ["C", 0.5, 0.6667, 0.0695], ["C", 0.5, 0.1667, 0.0695], ["C", 0.6667, 0.5, 0.0695], ["C", 0.8333, 0.8333, 0.0695], ["C", 0.6667, 1.0, 0.0695], ["C", 0.8333, 0.3333, 0.0695], ["C", 0.0, 0.6667, 0.0695], ["C", 0.0, 0.1667, 0.0695], ["Si", 0.1667, 0.5, 0.1113], ["Si", 0.3333, 0.8333, 0.1113], ["Si", 0.1667, 1.0, 0.1113], ["Si", 0.3333, 0.3333, 0.1113], ["Si", 0.5, 0.6667, 0.1113], ["Si", 0.5, 0.1667, 0.1113], ["Si", 0.6667, 0.5, 0.1113], ["Si", 0.8333, 0.8333, 0.1113], ["Si", 0.6667, 1.0, 0.1113], ["Si", 0.8333, 0.3333, 0.1113], ["Si", 0.0, 0.6667, 0.1113], ["Si", 0.0, 0.1667, 0.1113], ["C", 0.1667, 0.6667, 0.1253], ["C", 0.3333, 0.0, 0.1253], ["C", 0.1667, 0.1667, 0.1253], ["C", 0.3333, 0.5, 0.1253], ["C", 0.5, 0.8333, 0.1253], ["C", 0.5, 0.3333, 0.1253], ["C", 0.6667, 0.6667, 0.1253], ["C", 0.8333, 0.0, 0.1253], ["C", 0.6667, 0.1667, 0.1253], ["C", 0.8333, 0.5, 0.1253], ["C", 0.0, 0.8333, 0.1253], ["C", 0.0, 0.3333, 0.1253], ["Si", 0.1667, 0.6667, 0.167], ["Si", 0.3333, 0.0, 0.167], ["Si", 0.1667, 0.1667, 0.167], ["Si", 0.3333, 0.5, 0.167], ["Si", 0.5, 0.8333, 0.167], ["Si", 0.5, 0.3333, 0.167], ["Si", 0.6667, 0.6667, 0.167], ["Si", 0.8333, 0.0, 0.167], ["Si", 0.6667, 0.1667, 0.167], ["Si", 0.8333, 0.5, 0.167], ["Si", 0.0, 0.8333, 0.167], ["Si", 0.0, 0.3333, 0.167], ["C", 1.0, 0.5, 0.1808], ["C", 0.1667, 0.8333, 0.1808], ["C", 0.0, 0.0, 0.1808], ["C", 0.1667, 0.3333, 0.1808], ["C", 0.3333, 0.6667, 0.1808], ["C", 0.3333, 0.1667, 0.1808], ["C", 0.5, 0.5, 0.1808], ["C", 0.6667, 0.8333, 0.1808], ["C", 0.5, 1.0, 0.1808], ["C", 0.6667, 0.3333, 0.1808], ["C", 0.8333, 0.6667, 0.1808], ["C", 0.8333, 0.1667, 0.1808], ["Si", 1.0, 0.5, 0.2227], ["Si", 0.1667, 0.8333, 0.2227], ["Si", 0.0, 0.0, 0.2227], ["Si", 0.1667, 0.3333, 0.2227], ["Si", 0.3333, 0.6667, 0.2227], ["Si", 0.3333, 0.1667, 0.2227], ["Si", 0.5, 0.5, 0.2227], ["Si", 0.6667, 0.8333, 0.2227], ["Si", 0.5, 1.0, 0.2227], ["Si", 0.6667, 0.3333, 0.2227], ["Si", 0.8333, 0.6667, 0.2227], ["Si", 0.8333, 0.1667, 0.2227], ["C", 0.1667, 0.6667, 0.2366], ["C", 0.3333, 0.0, 0.2366], ["C", 0.1667, 0.1667, 0.2366], ["C", 0.3333, 0.5, 0.2366], ["C", 0.5, 0.8333, 0.2366], ["C", 0.5, 0.3333, 0.2366], ["C", 0.6667, 0.6667, 0.2366], ["C", 0.8333, 0.0, 0.2366], ["C", 0.6667, 0.1667, 0.2366], ["C", 0.8333, 0.5, 0.2366], ["C", 0.0, 0.8333, 0.2366], ["C", 0.0, 0.3333, 0.2366], ["H", 0.1667, 0.6667, 0.2603], ["H", 0.3333, 0.0, 0.2603], ["H", 0.1667, 0.1667, 0.2603], ["H", 0.3333, 0.5, 0.2603], ["H", 0.5, 0.8333, 0.2603], ["H", 0.5, 0.3333, 0.2603], ["H", 0.6667, 0.6667, 0.2603], ["H", 0.8333, 0.0, 0.2603], ["H", 0.6667, 0.1667, 0.2603], ["H", 0.8333, 0.5, 0.2603], ["H", 0.0, 0.8333, 0.2603], ["H", 0.0, 0.3333, 0.2603], ["Sm", 0.0101, 0.3529, 0.739], ["O", 0.2279, 0.3965, 0.7179], ["O", 0.6841, 0.3468, 0.6419], ["O", 0.1754, 0.8623, 0.6423], ["Sm", 0.6463, 0.9858, 0.9326], ["O", 0.5509, 0.0638, 0.7918], ["O", 0.4969, 0.4973, 0.6431], ["Sm", 0.1362, 0.772, 0.8687], ["O", 0.7987, 0.0977, 0.8942], ["O", 0.8256, 0.1784, 0.639], ["O", 0.0432, 0.1326, 0.8565], ["O", 0.8142, 0.8448, 0.9082], ["Sm", 0.2537, 0.1395, 0.8682], ["O", 0.7749, 0.3097, 0.7531], ["Sm", 0.4369, 0.4485, 0.8029], ["O", 0.8755, 0.6959, 0.7535], ["Sm", 0.2669, 0.2173, 0.7365], ["O", 0.4707, 0.1995, 0.724], ["O", 0.2518, 0.1612, 0.7825], ["O", 0.5479, 0.5768, 0.8445], ["Sm", 0.6305, 0.6524, 0.9317], ["O", 0.1644, 0.8163, 0.7901], ["O", 0.6814, 0.4754, 0.7971], ["Sm", 0.8451, 0.9113, 0.862], ["O", 0.3308, 0.9822, 0.8512], ["O", 0.6611, 0.8307, 0.9632], ["Sm", 0.5, 0.3061, 0.9348], ["O", 0.4256, 0.5929, 0.9093], ["O", 0.6596, 0.8476, 0.6453], ["Sm", 0.3405, 0.0399, 0.8041], ["O", 0.8309, 0.1587, 0.9619], ["Sm", 0.6768, 0.4612, 0.7455], ["O", 0.1994, 0.394, 0.8042], ["Sm", 0.5588, 0.0549, 0.8694], ["O", 0.4712, 0.4643, 0.7535], ["O", 0.955, 0.7864, 0.8493], ["Sm", 0.204, 0.474, 0.6728], ["O", 0.0207, 0.3726, 0.9074], ["Sm", 0.2212, 0.5455, 0.9318], ["O", 0.3774, 0.856, 0.7225], ["Sm", 0.5789, 0.0613, 0.7409], ["O", 0.8597, 0.9028, 0.7994], ["Sm", 0.5546, 0.2132, 0.6785], ["O", 0.4446, 0.8639, 0.9017], ["Sm", 0.9055, 0.6943, 0.8027], ["O", 0.4408, 0.6856, 0.7913], ["O", 0.4043, 0.3114, 0.8928], ["Sm", 0.8799, 0.9086, 0.7441], ["O", 0.3397, 0.6945, 0.9648], ["O", 0.1575, 0.8359, 0.9646], ["Sm", 0.0333, 0.8716, 0.6758], ["O", 0.1745, 0.9656, 0.9025], ["O", 0.6756, 0.9218, 0.7509], ["Sm", 0.1456, 0.7795, 0.7385], ["O", 0.0194, 0.5051, 0.9641], ["O", 0.7199, 0.2873, 0.8554], ["O", 0.6469, 0.0774, 0.6936], ["O", 0.688, 0.3419, 0.9634], ["Sm", 0.644, 0.9025, 0.799], ["Sm", 0.4656, 0.851, 0.6759], ["Sm", 0.9961, 0.1776, 0.9324], ["O", 0.1636, 0.5801, 0.7527], ["O", 0.6276, 0.8958, 0.849], ["O", 0.0353, 0.6837, 0.6973], ["O", 0.234, 0.6466, 0.8517], ["O", 0.4659, 0.6615, 0.6951], ["O", 0.4889, 0.0274, 0.6428], ["Sm", 0.1916, 0.5993, 0.8035], ["O", 0.4988, 0.4838, 0.9636], ["Sm", 0.7575, 0.3114, 0.8038], ["Sm", 0.4442, 0.6875, 0.8666], ["O", 0.6833, 0.4664, 0.6959], ["O", 0.1643, 0.3171, 0.6416], ["Sm", 0.8536, 0.0827, 0.6749], ["O", 0.3343, 0.1428, 0.9627], ["Sm", 0.5964, 0.4198, 0.8636], ["O", 0.1234, 0.9784, 0.7205], ["O", 0.9601, 0.5169, 0.813], ["Sm", 0.9913, 0.8291, 0.933], ["Sm", 0.3357, 0.9484, 0.9333], ["O", 0.0016, 0.0082, 0.9619], ["O", 0.8439, 0.6732, 0.6449], ["Sm", 0.6489, 0.6499, 0.6747], ["Sm", 0.8666, 0.4604, 0.9294], ["O", 0.8612, 0.1809, 0.8163], ["O", 0.4179, 0.2599, 0.8324], ["O", 0.9912, 0.0106, 0.6435], ["O", 0.012, 0.1532, 0.7519], ["O", 0.0493, 0.6643, 0.9109], ["O", 0.0341, 0.5063, 0.6405], ["O", 0.8301, 0.8686, 0.696], ["Sm", 0.3915, 0.6221, 0.7411], ["Sm", 0.9283, 0.2751, 0.8627], ["O", 0.5383, 0.1396, 0.9123], ["O", 0.5077, 0.0004, 0.9657], ["O", 0.9642, 0.3416, 0.6925], ["O", 0.8275, 0.6603, 0.9623], ["Sm", 0.8859, 0.4948, 0.6735], ["Sm", 0.0476, 0.1588, 0.8014], ["O", 0.6932, 0.4977, 0.9091], ["O", 0.3318, 0.6755, 0.6431], ["O", 0.1658, 0.3424, 0.9609]]}, "structure_after_r2scan": {"lattice_angstrom": [[9.228, 5.328, 0.0], [-9.228, 5.328, 0.0], [0.0, 0.0, 45.225]], "sites_fractional": [["Si", 0.0098, 0.5028, 0.6048], ["Si", 0.1685, 0.8367, 0.6063], ["Si", 0.9969, 0.9992, 0.6067], ["Si", 0.1634, 0.3297, 0.6054], ["Si", 0.3322, 0.6695, 0.6056], ["Si", 0.3323, 0.1669, 0.5969], ["Si", 0.4927, 0.4977, 0.6071], ["Si", 0.6654, 0.8388, 0.6079], ["Si", 0.5001, 0.008, 0.6054], ["Si", 0.6699, 0.335, 0.6051], ["Si", 0.8358, 0.6663, 0.6073], ["Si", 0.8324, 0.1733, 0.604], ["C", 0.1695, 0.6724, 0.5911], ["C", 0.3326, 0.001, 0.5905], ["C", 0.1642, 0.1643, 0.5914], ["C", 0.3302, 0.4999, 0.5921], ["C", 0.5002, 0.838, 0.5928], ["C", 0.5007, 0.3354, 0.5919], ["C", 0.6655, 0.6674, 0.5945], ["C", 0.8325, 0.0023, 0.5925], ["C", 0.6649, 0.1691, 0.5905], ["C", 0.8374, 0.5018, 0.5924], ["C", 0.9993, 0.834, 0.5927], ["C", 0.002, 0.3342, 0.5904], ["Si", 0.1669, 0.6676, 0.5501], ["Si", 0.333, 0.9992, 0.549], ["Si", 0.1652, 0.1658, 0.5492], ["Si", 0.3325, 0.5005, 0.5505], ["Si", 0.5006, 0.8344, 0.5508], ["Si", 0.5007, 0.3341, 0.5494], ["Si", 0.6664, 0.6674, 0.5515], ["Si", 0.8326, 0.9995, 0.5507], ["Si", 0.6665, 0.1668, 0.5497], ["Si", 0.8347, 0.5004, 0.5506], ["Si", 0.9992, 0.8327, 0.5508], ["Si", 0.0007, 0.334, 0.5497], ["C", 0.1667, 0.5, 0.5365], ["C", 0.3333, 0.8333, 0.5365], ["C", 0.1667, 1.0, 0.5365], ["C", 0.3333, 0.3333, 0.5365], ["C", 0.5, 0.6667, 0.5365], ["C", 0.5, 0.1667, 0.5365], ["C", 0.6667, 0.5, 0.5365], ["C", 0.8333, 0.8333, 0.5365], ["C", 0.6667, 1.0, 0.5365], ["C", 0.8333, 0.3333, 0.5365], ["C", 0.0, 0.6667, 0.5365], ["C", 0.0, 0.1667, 0.5365], ["Si", 0.1667, 0.5, 0.4946], ["Si", 0.3333, 0.8333, 0.4946], ["Si", 0.1667, 1.0, 0.4946], ["Si", 0.3333, 0.3333, 0.4946], ["Si", 0.5, 0.6667, 0.4946], ["Si", 0.5, 0.1667, 0.4946], ["Si", 0.6667, 0.5, 0.4946], ["Si", 0.8333, 0.8333, 0.4946], ["Si", 0.6667, 1.0, 0.4946], ["Si", 0.8333, 0.3333, 0.4946], ["Si", 0.0, 0.6667, 0.4946], ["Si", 0.0, 0.1667, 0.4946], ["C", 0.1667, 0.6667, 0.4807], ["C", 0.3333, 0.0, 0.4807], ["C", 0.1667, 0.1667, 0.4807], ["C", 0.3333, 0.5, 0.4807], ["C", 0.5, 0.8333, 0.4807], ["C", 0.5, 0.3333, 0.4807], ["C", 0.6667, 0.6667, 0.4807], ["C", 0.8333, 0.0, 0.4807], ["C", 0.6667, 0.1667, 0.4807], ["C", 0.8333, 0.5, 0.4807], ["C", 0.0, 0.8333, 0.4807], ["C", 0.0, 0.3333, 0.4807], ["Si", 0.1667, 0.6667, 0.4389], ["Si", 0.3333, 0.0, 0.4389], ["Si", 0.1667, 0.1667, 0.4389], ["Si", 0.3333, 0.5, 0.4389], ["Si", 0.5, 0.8333, 0.4389], ["Si", 0.5, 0.3333, 0.4389], ["Si", 0.6667, 0.6667, 0.4389], ["Si", 0.8333, 0.0, 0.4389], ["Si", 0.6667, 0.1667, 0.4389], ["Si", 0.8333, 0.5, 0.4389], ["Si", 0.0, 0.8333, 0.4389], ["Si", 0.0, 0.3333, 0.4389], ["C", 1.0, 0.5, 0.4251], ["C", 0.1667, 0.8333, 0.4251], ["C", 0.0, 0.0, 0.4251], ["C", 0.1667, 0.3333, 0.4251], ["C", 0.3333, 0.6667, 0.4251], ["C", 0.3333, 0.1667, 0.4251], ["C", 0.5, 0.5, 0.4251], ["C", 0.6667, 0.8333, 0.4251], ["C", 0.5, 1.0, 0.4251], ["C", 0.6667, 0.3333, 0.4251], ["C", 0.8333, 0.6667, 0.4251], ["C", 0.8333, 0.1667, 0.4251], ["Si", 1.0, 0.5, 0.3833], ["Si", 0.1667, 0.8333, 0.3833], ["Si", 0.0, 0.0, 0.3833], ["Si", 0.1667, 0.3333, 0.3833], ["Si", 0.3333, 0.6667, 0.3833], ["Si", 0.3333, 0.1667, 0.3833], ["Si", 0.5, 0.5, 0.3833], ["Si", 0.6667, 0.8333, 0.3833], ["Si", 0.5, 1.0, 0.3833], ["Si", 0.6667, 0.3333, 0.3833], ["Si", 0.8333, 0.6667, 0.3833], ["Si", 0.8333, 0.1667, 0.3833], ["C", 0.1667, 0.6667, 0.3693], ["C", 0.3333, 0.0, 0.3693], ["C", 0.1667, 0.1667, 0.3693], ["C", 0.3333, 0.5, 0.3693], ["C", 0.5, 0.8333, 0.3693], ["C", 0.5, 0.3333, 0.3693], ["C", 0.6667, 0.6667, 0.3693], ["C", 0.8333, 0.0, 0.3693], ["C", 0.6667, 0.1667, 0.3693], ["C", 0.8333, 0.5, 0.3693], ["C", 0.0, 0.8333, 0.3693], ["C", 0.0, 0.3333, 0.3693], ["H", 0.1667, 0.6667, 0.3456], ["H", 0.3333, 0.0, 0.3456], ["H", 0.1667, 0.1667, 0.3456], ["H", 0.3333, 0.5, 0.3456], ["H", 0.5, 0.8333, 0.3456], ["H", 0.5, 0.3333, 0.3456], ["H", 0.6667, 0.6667, 0.3456], ["H", 0.8333, 0.0, 0.3456], ["H", 0.6667, 0.1667, 0.3456], ["H", 0.8333, 0.5, 0.3456], ["H", 0.0, 0.8333, 0.3456], ["H", 0.0, 0.3333, 0.3456], ["Si", 0.0014, 0.4987, 0.0003], ["Si", 0.1623, 0.8286, 0.0019], ["Si", 0.9996, 0.9962, 0.9999], ["Si", 0.1677, 0.3331, 0.9988], ["Si", 0.3359, 0.6742, 0.0008], ["Si", 0.3303, 0.1571, 0.9996], ["Si", 0.4969, 0.4943, 0.0012], ["Si", 0.6645, 0.8304, 0.0016], ["Si", 0.503, 0.9996, 0.0021], ["Si", 0.6708, 0.3325, 0.0005], ["Si", 0.8286, 0.6623, 0.0015], ["Si", 0.8353, 0.1657, 0.9992], ["C", 0.1655, 0.6646, 0.0148], ["C", 0.3325, 0.9953, 0.0146], ["C", 0.1672, 0.1655, 0.0129], ["C", 0.3321, 0.5008, 0.0132], ["C", 0.5021, 0.8342, 0.0156], ["C", 0.4989, 0.3273, 0.0135], ["C", 0.6629, 0.6628, 0.0148], ["C", 0.8338, 0.9989, 0.0135], ["C", 0.6705, 0.1668, 0.0142], ["C", 0.8348, 0.4989, 0.0144], ["C", 0.9967, 0.8306, 0.0147], ["C", 0.0008, 0.3309, 0.0134], ["Si", 0.1662, 0.666, 0.056], ["Si", 0.3331, 0.9992, 0.0559], ["Si", 0.1668, 0.1667, 0.0551], ["Si", 0.3326, 0.5001, 0.0553], ["Si", 0.5002, 0.8333, 0.0564], ["Si", 0.4996, 0.3318, 0.0554], ["Si", 0.6657, 0.6659, 0.0561], ["Si", 0.8336, 0.0003, 0.0554], ["Si", 0.668, 0.1669, 0.0557], ["Si", 0.8338, 0.4998, 0.0558], ["Si", 0.9992, 0.8329, 0.056], ["Si", 0.0, 0.3326, 0.0553], ["C", 0.1667, 0.5, 0.0695], ["C", 0.3333, 0.8333, 0.0695], ["C", 0.1667, 1.0, 0.0695], ["C", 0.3333, 0.3333, 0.0695], ["C", 0.5, 0.6667, 0.0695], ["C", 0.5, 0.1667, 0.0695], ["C", 0.6667, 0.5, 0.0695], ["C", 0.8333, 0.8333, 0.0695], ["C", 0.6667, 1.0, 0.0695], ["C", 0.8333, 0.3333, 0.0695], ["C", 0.0, 0.6667, 0.0695], ["C", 0.0, 0.1667, 0.0695], ["Si", 0.1667, 0.5, 0.1113], ["Si", 0.3333, 0.8333, 0.1113], ["Si", 0.1667, 1.0, 0.1113], ["Si", 0.3333, 0.3333, 0.1113], ["Si", 0.5, 0.6667, 0.1113], ["Si", 0.5, 0.1667, 0.1113], ["Si", 0.6667, 0.5, 0.1113], ["Si", 0.8333, 0.8333, 0.1113], ["Si", 0.6667, 1.0, 0.1113], ["Si", 0.8333, 0.3333, 0.1113], ["Si", 0.0, 0.6667, 0.1113], ["Si", 0.0, 0.1667, 0.1113], ["C", 0.1667, 0.6667, 0.1253], ["C", 0.3333, 0.0, 0.1253], ["C", 0.1667, 0.1667, 0.1253], ["C", 0.3333, 0.5, 0.1253], ["C", 0.5, 0.8333, 0.1253], ["C", 0.5, 0.3333, 0.1253], ["C", 0.6667, 0.6667, 0.1253], ["C", 0.8333, 0.0, 0.1253], ["C", 0.6667, 0.1667, 0.1253], ["C", 0.8333, 0.5, 0.1253], ["C", 0.0, 0.8333, 0.1253], ["C", 0.0, 0.3333, 0.1253], ["Si", 0.1667, 0.6667, 0.167], ["Si", 0.3333, 0.0, 0.167], ["Si", 0.1667, 0.1667, 0.167], ["Si", 0.3333, 0.5, 0.167], ["Si", 0.5, 0.8333, 0.167], ["Si", 0.5, 0.3333, 0.167], ["Si", 0.6667, 0.6667, 0.167], ["Si", 0.8333, 0.0, 0.167], ["Si", 0.6667, 0.1667, 0.167], ["Si", 0.8333, 0.5, 0.167], ["Si", 0.0, 0.8333, 0.167], ["Si", 0.0, 0.3333, 0.167], ["C", 1.0, 0.5, 0.1808], ["C", 0.1667, 0.8333, 0.1808], ["C", 0.0, 0.0, 0.1808], ["C", 0.1667, 0.3333, 0.1808], ["C", 0.3333, 0.6667, 0.1808], ["C", 0.3333, 0.1667, 0.1808], ["C", 0.5, 0.5, 0.1808], ["C", 0.6667, 0.8333, 0.1808], ["C", 0.5, 1.0, 0.1808], ["C", 0.6667, 0.3333, 0.1808], ["C", 0.8333, 0.6667, 0.1808], ["C", 0.8333, 0.1667, 0.1808], ["Si", 1.0, 0.5, 0.2227], ["Si", 0.1667, 0.8333, 0.2227], ["Si", 0.0, 0.0, 0.2227], ["Si", 0.1667, 0.3333, 0.2227], ["Si", 0.3333, 0.6667, 0.2227], ["Si", 0.3333, 0.1667, 0.2227], ["Si", 0.5, 0.5, 0.2227], ["Si", 0.6667, 0.8333, 0.2227], ["Si", 0.5, 1.0, 0.2227], ["Si", 0.6667, 0.3333, 0.2227], ["Si", 0.8333, 0.6667, 0.2227], ["Si", 0.8333, 0.1667, 0.2227], ["C", 0.1667, 0.6667, 0.2366], ["C", 0.3333, 0.0, 0.2366], ["C", 0.1667, 0.1667, 0.2366], ["C", 0.3333, 0.5, 0.2366], ["C", 0.5, 0.8333, 0.2366], ["C", 0.5, 0.3333, 0.2366], ["C", 0.6667, 0.6667, 0.2366], ["C", 0.8333, 0.0, 0.2366], ["C", 0.6667, 0.1667, 0.2366], ["C", 0.8333, 0.5, 0.2366], ["C", 0.0, 0.8333, 0.2366], ["C", 0.0, 0.3333, 0.2366], ["H", 0.1667, 0.6667, 0.2603], ["H", 0.3333, 0.0, 0.2603], ["H", 0.1667, 0.1667, 0.2603], ["H", 0.3333, 0.5, 0.2603], ["H", 0.5, 0.8333, 0.2603], ["H", 0.5, 0.3333, 0.2603], ["H", 0.6667, 0.6667, 0.2603], ["H", 0.8333, 0.0, 0.2603], ["H", 0.6667, 0.1667, 0.2603], ["H", 0.8333, 0.5, 0.2603], ["H", 0.0, 0.8333, 0.2603], ["H", 0.0, 0.3333, 0.2603], ["Sm", 0.0103, 0.3416, 0.7409], ["O", 0.2326, 0.3868, 0.7189], ["O", 0.6686, 0.34, 0.6408], ["O", 0.1858, 0.8576, 0.6416], ["Sm", 0.6572, 0.9832, 0.9323], ["O", 0.5538, 0.0379, 0.7907], ["O", 0.4759, 0.4786, 0.6426], ["Sm", 0.1111, 0.7419, 0.869], ["O", 0.807, 0.0978, 0.8917], ["O", 0.8261, 0.1918, 0.6389], ["O", 0.066, 0.1248, 0.8563], ["O", 0.8161, 0.8649, 0.9125], ["Sm", 0.2775, 0.1277, 0.8676], ["O", 0.7725, 0.2931, 0.7547], ["Sm", 0.4325, 0.4402, 0.804], ["O", 0.8749, 0.6783, 0.7524], ["Sm", 0.2675, 0.2116, 0.7391], ["O", 0.4702, 0.1901, 0.7269], ["O", 0.2747, 0.1776, 0.7896], ["O", 0.5445, 0.5695, 0.8446], ["Sm", 0.6263, 0.6517, 0.9335], ["O", 0.1511, 0.797, 0.7916], ["O", 0.6736, 0.466, 0.7982], ["Sm", 0.8418, 0.9209, 0.8649], ["O", 0.315, 0.9376, 0.8502], ["O", 0.6582, 0.8272, 0.9655], ["Sm", 0.494, 0.3035, 0.9358], ["O", 0.4191, 0.5769, 0.9093], ["O", 0.662, 0.8489, 0.6445], ["Sm", 0.3476, 0.0193, 0.8045], ["O", 0.8409, 0.164, 0.9615], ["Sm", 0.6733, 0.4426, 0.7451], ["O", 0.1782, 0.3772, 0.8109], ["Sm", 0.5897, 0.0755, 0.8686], ["O", 0.4704, 0.4568, 0.7544], ["O", 0.9033, 0.7322, 0.8541], ["Sm", 0.2163, 0.471, 0.6724], ["O", 0.03, 0.3552, 0.9074], ["Sm", 0.2131, 0.5425, 0.9323], ["O", 0.3746, 0.846, 0.7215], ["Sm", 0.5823, 0.0513, 0.7397], ["O", 0.862, 0.8854, 0.7984], ["Sm", 0.5239, 0.2016, 0.6768], ["O", 0.4531, 0.8591, 0.9014], ["Sm", 0.8933, 0.6774, 0.8039], ["O", 0.4336, 0.6642, 0.7943], ["O", 0.4272, 0.3193, 0.8896], ["Sm", 0.8766, 0.8901, 0.7431], ["O", 0.3417, 0.7029, 0.9654], ["O", 0.1508, 0.8258, 0.966], ["Sm", 0.029, 0.8482, 0.6746], ["O", 0.1709, 0.9583, 0.9023], ["O", 0.65, 0.8735, 0.7489], ["Sm", 0.1372, 0.7621, 0.7385], ["O", 0.0068, 0.496, 0.9643], ["O", 0.7795, 0.3272, 0.862], ["O", 0.6477, 0.0868, 0.6915], ["O", 0.6827, 0.3348, 0.9644], ["Sm", 0.6445, 0.8846, 0.8003], ["Sm", 0.4667, 0.8492, 0.6736], ["Sm", 0.0091, 0.1557, 0.931], ["O", 0.1705, 0.572, 0.7536], ["O", 0.6207, 0.8832, 0.8499], ["O", 0.0229, 0.6507, 0.6972], ["O", 0.1901, 0.585, 0.8563], ["O", 0.4588, 0.6485, 0.6929], ["O", 0.4864, 0.0255, 0.6409], ["Sm", 0.1893, 0.5951, 0.8044], ["O", 0.4911, 0.4807, 0.9652], ["Sm", 0.7356, 0.2874, 0.8077], ["Sm", 0.4292, 0.6752, 0.8672], ["O", 0.6674, 0.4455, 0.6948], ["O", 0.1548, 0.3027, 0.6408], ["Sm", 0.8643, 0.0802, 0.6728], ["O", 0.3256, 0.1353, 0.9633], ["Sm", 0.6435, 0.4475, 0.8649], ["O", 0.1216, 0.9646, 0.7209], ["O", 0.9516, 0.4938, 0.8132], ["Sm", 0.9778, 0.7965, 0.9336], ["Sm", 0.3332, 0.9297, 0.9342], ["O", 0.9998, 0.9916, 0.9636], ["O", 0.8437, 0.663, 0.6439], ["Sm", 0.646, 0.6348, 0.6733], ["Sm", 0.8495, 0.4024, 0.9275], ["O", 0.844, 0.1485, 0.8198], ["O", 0.5027, 0.2169, 0.8367], ["O", 0.9945, 0.0024, 0.6427], ["O", 0.0149, 0.1382, 0.7531], ["O", 0.0677, 0.6499, 0.9134], ["O", 0.0391, 0.5058, 0.6399], ["O", 0.8263, 0.8551, 0.6946], ["Sm", 0.4068, 0.6305, 0.7412], ["Sm", 0.9906, 0.3237, 0.8584], ["O", 0.5568, 0.1462, 0.9128], ["O", 0.5139, 0.0051, 0.9662], ["O", 0.9695, 0.3195, 0.6933], ["O", 0.8142, 0.657, 0.9656], ["Sm", 0.8718, 0.4491, 0.6726], ["Sm", 0.0411, 0.1357, 0.804], ["O", 0.7187, 0.5127, 0.9119], ["O", 0.333, 0.6711, 0.6414], ["O", 0.1651, 0.3346, 0.9619]]}, "definitions": "The barrier for holes is the channel's valence edge less the insulator's, and that for electrons is the insulator's conduction edge less the channel's. By our own rule, the glass's valence edge passes over one filled level for every 20 anions, which in oxides usually puts it 0.2 to 0.7 eV under the highest, and with nitrogen can put it further. Its conduction edge passes over up to as many empty levels that are spread over fewer than ten atoms.", "notes_on_the_results": {"caveats": ["Half or more of this design's stacks partly crystallised, so its mean barriers aren't those of a wholly amorphous insulator."]}, "run_times": ["r²SCAN and HSE06 on the channel's crystal in our DFT code (8 atoms): 8 s on 16 vCPUs (Intel Xeon).", "melt, quench and vibrations of the glass with PET-MAD, 6 runs (95 atoms): 1,280 to 1,773 s each on 4 vCPUs (AMD EPYC).", "r²SCAN relaxation of the glass in our DFT code, 6 runs (95 atoms): 160 to 521 s each on 16 vCPUs (AMD EPYC, Intel Xeon).", "levels of the glass in our DFT code, once with HSE06 and twice with dielectric-dependent PBE0, 6 runs (95 atoms): 225 to 435 s each on 16 vCPUs (AMD EPYC, Intel Xeon).", "melt and quench of the insulator on the channel with PET-MAD, 10 runs (270 atoms): 891 to 1,647 s each on 16 vCPUs (AMD EPYC, Intel Xeon).", "r²SCAN relaxation of the stack in our DFT code, 10 runs (366 atoms): 288 to 755 s each on 16 vCPUs (AMD EPYC, Intel Xeon)."]}